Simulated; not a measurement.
{"formula": "NaCaMn3Si5O14(OH)", "space_group": "P-1", "property": "relaxed structure and formation energy", "method": {"name": "r²SCAN+U (U = 1.7 eV on Mn)", "program": "dft", "known_error": "On oxides and halides with a U in our tests, it missed measured formation enthalpies by 0.03 eV per atom and volumes by 1% on average. Its competing phases and elements may have used any of our builds. Put on one zero, their energies agreed within 0.13 meV per atom in nine of ten, but about one magnetic run in fifty ended in another state."}, "notes": ["The hull is built from a list of measured and predicted phases of these elements, in the same method. Most of those were relaxed by a learned potential and then loosely by DFT, which in a few left the potential's cell as it was.", "The energies of the metals with a U, and of O₂, F₂ and Cl₂, each have a shift that is fitted to measured formation enthalpies.", "A label such as Mn1 counts that element's sites, in the structure's order.", "Our list of phases has no other structure of this formula, so none was compared.", "Its gap is called direct or indirect in the zone of the magnetic cell, which is twice as large as the crystal's primitive cell and folds its bands.", "In our tests on oxides of divalent Mn or Ni, the gap in r²SCAN with a U was mostly too narrow, by up to 1.8 eV.", "r²SCAN+U can choose the wrong magnetic order, or give one to a crystal that really has none."], "values": {"formation_energy_eV_per_atom": -2.778, "energy_above_hull_meV_per_atom": 0, "band_gap_eV": 3.61, "gap_is_direct": true, "least_direct_gap_eV": 3.61, "density_g_per_cm3": 3.48, "volume_Å3_per_atom": 11.2, "magnetic_order": "antiferromagnetic", "kind_of_order_is_decided_in_this_method": true, "net_moment_μB_per_formula_unit": 0.0, "dimensions_of_bonding": 3, "is_polar": false, "nearest_neighbours_Å": {"H–O": 1.04, "Si–O": 1.59, "Mn–O": 2.08, "Na–O": 2.22, "Ca–O": 2.31}, "neighbours": {"Na": "8 O at 2.22 to 2.85 Å [2 more O at 3.42 to 3.44 Å]", "Ca": "8 O (7 at 2.31 to 2.62 and 1 at 3.07 Å) and 2 Si at 3.07 and 3.12 Å [2 more O at 3.52 to 3.61 Å]", "Mn1": "6 O at 2.08 to 2.25 Å [MnO₆ octahedron, angles 83 to 97°]", "Mn2 and Mn3": "6 O at 2.11 to 2.43 Å [MnO₆ octahedron, uneven bonds, angles 77 to 102°]", "H": "1 O at 1.04 Å, facing 1 O at 1.47 Å (O–H···O 163°)", "Si1, Si2, Si3, Si4 and Si5": "4 O at 1.59 to 1.68 Å [SiO₄ tetrahedron, angles 101 to 119°]", "O1": "1 H at 1.47 Å (bonded to another atom), 1 Si at 1.60 Å, 1 Mn at 2.16 Å and 1 Na at 2.37 Å", "O2": "1 H at 1.04 Å, 1 Si at 1.64 Å, 1 Mn at 2.20 Å and 1 Na at 2.43 Å", "O3": "2 Si at 1.61 and 1.64 Å (143° apart) and 1 Na at 2.22 Å", "O4 and O9": "2 Si at 1.66 to 1.68 Å (131 to 139° apart), 1 Ca at 2.50 to 2.61 Å and 1 Na at 2.63 to 2.85 Å", "O5 and O11": "1 Si at 1.59 Å, 1 Mn at 2.08 to 2.11 Å and 1 Ca at 2.31 to 2.36 Å", "O6": "2 Si at 1.65 and 1.67 Å (141° apart) and 2 Ca at 2.62 and 3.07 Å", "O7": "2 Si at 1.64 and 1.67 Å (133° apart) and 2 Na at 2.59 and 2.73 Å", "O8 and O15": "1 Si at 1.60 to 1.61 Å, 2 Mn at 2.18 to 2.35 Å and 1 Ca at 2.31 to 2.35 Å", "O10 and O12": "1 Si at 1.60 to 1.62 Å and 3 Mn at 2.18 to 2.43 Å", "O13": "1 Si at 1.60 Å and 2 Mn at 2.16 and 2.23 Å", "O14": "1 Si at 1.61 Å, 2 Mn at 2.19 and 2.20 Å and 1 Na at 2.27 Å"}, "shortest_distances_of_other_pairs_Å": {"Na–Si": 3.02, "Si–Si": 3.03, "Na–Mn": 3.1, "Mn–Si": 3.24, "Ca–Mn": 3.27, "Mn–Mn": 3.3}, "lowest_mixture_of_other_formulas": [{"formula": "MnSiO3", "space_group": "P-1", "share_of_atoms": 0.453, "formation_energy_eV_per_atom": -2.711, "structure_is_from": "the Materials Project"}, {"formula": "Na4Ca7MnSi12O32(OH)4", "space_group": "P1", "share_of_atoms": 0.352, "formation_energy_eV_per_atom": -2.966, "structure_is_from": "the Materials Project"}, {"formula": "Na2MnSi4O10", "space_group": "P-1", "share_of_atoms": 0.117, "formation_energy_eV_per_atom": -2.842, "structure_is_by_analogy": true}, {"formula": "Mn2SiO3(OH)2·H2O", "space_group": "Pca2_1", "share_of_atoms": 0.054, "formation_energy_eV_per_atom": -1.875, "structure_is_from": "the Materials Project"}, {"formula": "Na2Mn3Si3O10", "space_group": "C2/c", "share_of_atoms": 0.025, "formation_energy_eV_per_atom": -2.623, "structure_is_by_analogy": true}], "energy_above_that_mixture_meV_per_atom": -9}, "measured": ["Measured: density 3.46 g/cm³ (marsturite).", "Measured: density 3.465 g/cm³ (marsturite, calculated from X-ray cell).", "Measured: density 3.46 g/cm³ (marsturite, measured specific gravity, natural sample)."], "structure": {"cell": {"a": 6.778, "b": 7.702, "c": 11.708, "alpha": 106.85, "beta": 92.27, "gamma": 94.14}, "sites": [["Na", "2i", 0.1278, 0.3237, 0.3518], ["Ca", "2i", 0.2182, 0.7724, 0.9739], ["Mn", "2i", 0.3266, 0.9623, 0.2657], ["Mn", "2i", 0.3783, 0.1961, 0.5608], ["Mn", "2i", 0.437, 0.405, 0.8503], ["H", "2i", 0.0372, 0.0886, 0.4228], ["Si", "2i", 0.0752, 0.5455, 0.171], ["Si", "2i", 0.1447, 0.7339, 0.4422], ["Si", "2i", 0.1923, 0.0048, 0.7768], ["Si", "2i", 0.2856, 0.1969, 0.0505], ["Si", "2i", 0.3771, 0.6571, 0.6465], ["O", "2i", 0.0194, 0.0095, 0.292], ["O", "2i", 0.0608, 0.1799, 0.5076], ["O", "2i", 0.0732, 0.5843, 0.3165], ["O", "2i", 0.1213, 0.3252, 0.1269], ["O", "2i", 0.1408, 0.4562, 0.8876], ["O", "2i", 0.1641, 0.0753, 0.9222], ["O", "2i", 0.2118, 0.6135, 0.5302], ["O", "2i", 0.2523, 0.6788, 0.1475], ["O", "2i", 0.2613, 0.7939, 0.7576], ["O", "2i", 0.3188, 0.8827, 0.4356], ["O", "2i", 0.3394, 0.0449, 0.1114], ["O", "2i", 0.3644, 0.1253, 0.7348], ["O", "2i", 0.4192, 0.4728, 0.6774], ["O", "2i", 0.4306, 0.2324, 0.3843], ["O", "2i", 0.4677, 0.3262, 0.0291]], "relaxed_in": "r²SCAN+U (U = 1.7 eV on Mn)", "before_relaxation": {"source": "a calculated one from the Materials Project", "space_group": "P-1", "cell": {"a": 6.882, "b": 7.804, "c": 11.847, "alpha": 107.04, "beta": 92.78, "gamma": 94.32}, "sites": [["Na", "2i", 0.138, 0.3337, 0.3606], ["Ca", "2i", 0.2186, 0.7685, 0.975], ["Mn", "2i", 0.3291, 0.9561, 0.2663], ["Mn", "2i", 0.3664, 0.1923, 0.5564], ["Mn", "2i", 0.437, 0.409, 0.8486], ["H", "2i", 0.0221, 0.0719, 0.3914], ["Si", "2i", 0.0771, 0.5438, 0.1734], ["Si", "2i", 0.1435, 0.7387, 0.4456], ["Si", "2i", 0.201, 0.0047, 0.7786], ["Si", "2i", 0.2853, 0.1959, 0.0515], ["Si", "2i", 0.3802, 0.6584, 0.6464], ["O", "2i", 0.0138, 0.0096, 0.2924], ["O", "2i", 0.0559, 0.18, 0.5012], ["O", "2i", 0.0818, 0.5851, 0.318], ["O", "2i", 0.122, 0.324, 0.126], ["O", "2i", 0.1411, 0.459, 0.8832], ["O", "2i", 0.1646, 0.0756, 0.9212], ["O", "2i", 0.2178, 0.6136, 0.5296], ["O", "2i", 0.2508, 0.6766, 0.147], ["O", "2i", 0.2647, 0.7951, 0.7578], ["O", "2i", 0.3213, 0.8835, 0.4366], ["O", "2i", 0.3328, 0.0416, 0.1113], ["O", "2i", 0.3658, 0.1289, 0.7366], ["O", "2i", 0.4234, 0.4746, 0.6769], ["O", "2i", 0.4301, 0.2257, 0.3806], ["O", "2i", 0.4672, 0.3241, 0.03]]}}, "notes_on_the_results": {"notes": ["DFT reaches this structure both by itself and after a learned potential has taken the relaxation's first steps. No distortion of lower symmetry was looked for, except any that an order of spins or orbitals brings, so the crystal may be unstable against one.", "Through its 8 O, Na shares edges with 1 Na, 1 Ca, 2 Mn and 5 Si, and corners with 3 Si. Through its 8 O, Ca shares edges with 1 Na, 1 Ca, 3 Mn and 4 Si, and corners with 4 Si. Through its 6 O, Mn1 shares edges with 1 Na, 1 Ca and 3 Mn, and corners with 6 Si. Through its 6 O, Mn2 shares edges with 1 Na and 4 Mn, and corners with 6 Si. Through its 6 O, Mn3 shares edges with 2 Ca and 3 Mn, and corners with 6 Si. Through its 4 O, each Si shares edges with 0 to 2 Na and 0 to 2 Ca, and corners with 0 to 2 Na, 0 to 1 Ca, 3 to 4 Mn and 2 Si (Si–O–Si 131 to 143°).", "The formation energy is relative to bcc Na, fcc Ca, Mn's fitted energy, H₂ molecules, diamond Si and O₂'s fitted energy.", "The relaxed crystal is itself among the listed phases, one from the Materials Project, and the Materials Project or the COD lists a sample in its space group.", "Occupations of the d shells' natural orbitals, out of 1 for each spin, with U = 1.7 eV on Mn: Mn1, majority 1.00 × 3, 0.99 × 2 and minority 0.09, 0.08, 0.03 × 2, 0.02; Mn2, majority 1.00 × 3, 0.99 × 2 and minority 0.08, 0.07, 0.03, 0.02 × 2; Mn3, majority 1.00 × 3, 0.99 × 2 and minority 0.09, 0.07, 0.03, 0.02 × 2."]}, "run_times": {"relaxation_and_ground_state": ["The learned potential PET-OMat, first guess at the structure, which DFT may not use (52 atoms): 19 s on 4 vCPUs (AMD EPYC).", "r²SCAN+U single point, 53 runs (spin-polarised): from 15 s (52 atoms, 18 k-points, light settings) to 2.5 min (104 atoms, 45 k-points) on 16 vCPUs, summing to 28 min.", "r²SCAN+U relaxation, 2 runs (52 atoms, spin-polarised): 46 s (18 k-points, 8 steps) and 50 s (12 k-points, 9 steps) on 16 vCPUs (AMD EPYC).", "r²SCAN+U single point with band energies, 2 runs (104 atoms, 45 k-points, spin-polarised): 4.2 min (bands at 51 k-points) and 4.5 min (bands at 53 k-points) on 16 vCPUs (AMD EPYC).", "Together these used 10 vCPU-hours."]}}